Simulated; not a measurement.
{"fragment": "Ti(CH3C(CH2)CH3)F3", "formula": "TiC4H8F3", "face": "γ-TiAl(110)", "about": "Part of a network of reactions for the thermal atomic layer deposition of TiAl on itself. The slab was cut from the crystal at rev-vdW-DF2's lattice (a = 2.808, c = 4.064 Å), and is 8.4 Å thick, with its lowest 57% of atoms held and Al outermost. Its indices are those of the usual four-atom cell, whose a is √2 times that one. In rev-vdW-DF2 it had the lowest surface energy, by only 1 to 3%, of 8 endings of 5 low-index faces that aren't polar, each in its smallest cell, at chemical potentials midway between those of the film's equilibria with its two neighbouring solids. In rev-vdW-DF2's tests of this slab with Cl, CO and an adatom, a finer k-mesh than the energies' moved an energy of adsorption by up to 0.02 eV (1.3%), a wider cell (where the site was the same) by 0.02 eV (1.4%), and more held layers by 0.09 eV (6.0%), where the percentages are of those energies' mean size. The film is taken to be this form of the crystal, though it may grow in another, or be amorphous. The clean slab has no moment in rev-vdW-DF2, but r²SCAN+rVV10 has a magnetic state that is 5 meV an atom lower, which isn't used.", "method": "Plane-wave PAW DFT. rev-vdW-DF2 made the structures and vibrations, from starts that learned potentials proposed, and r²SCAN+rVV10, optB88-vdW and RPBE are single points on those structures. optB88-vdW is close kin to rev-vdW-DF2, so their agreement shows little, and RPBE has no dispersion, so it binds large fragments too weakly. A star marks what is adsorbed. Each fragment is alone in its cell on a clean face, where a film that grows is crowded and rough. Energies are electronic, with no zero-point energy unless they say so. The slab is Al48Ti36, with its lowest 48 atoms held, in a cell of 1.37 nm² by 27.5 Å, with a dipole correction. Its k-mesh is 2×2 shifted for structures and 3×3 for energies, which are extrapolated from a Gaussian smearing of 0.2 eV. Each energy had a search for lower electronic states. rev-vdW-DF2's also tested for a magnet, and the other methods have spin only where it found one. Free molecules and solids were relaxed in rev-vdW-DF2 too, in cells and meshes of their own, and each method has one cutoff for them and the slab. Atoms count as bonded within 1.22 times the sum of their covalent radii plus 0.1 Å, and hollows of different stacking aren't told apart. Wavenumbers are with the slab held still, so by the reduced mass the stretch of a bond to one of its atoms is too low, by up to about half where that atom is much the lighter.", "search": "The learned potential PET-MAD relaxed 112 starts, which were made by docking it at random sites. It then tried 96 changes to the lowest. Another learned potential relaxed 144 more starts. DFT relaxed 4 of the proposed structures.", "known_errors": ["Against 9 binding energies of H, O and small molecules on Ru, Rh and Ir, derived from measurements, the mean absolute error was 0.33 eV (29% of the mean size) in rev-vdW-DF2, 0.49 (43%) in r²SCAN+rVV10, 0.33 (29%) in optB88-vdW and 0.29 (25%) in RPBE. In rev-vdW-DF2, all of them were too strong. RPBE's error is mostly that of NH₃ and two alkanes, which it binds too weakly or not at all. In rev-vdW-DF2, 7 differences between them of over 0.2 eV (0.61 on average) were 25% off, and 100% had the right sign. So rev-vdW-DF2 missed our pass mark (0.2 eV and 25%, with differences under 50% off and 85% right in sign). Trends between faces are barely tested. No measured case had a halogen, a precursor or a large ligand, or was on Mo or a compound.", "In all 26 whole reactions that were checked against tabulated enthalpies (of metal halides, carbonyls and RuO₄), all four methods put the way from the gaseous precursor to the film too far uphill, by a mean 1.6 to 1.9 eV a molecule (47% to 57% of the mean size). Their spread doesn't show this error, and how it's shared among the steps is unknown.", "A random 75 early fragments were searched again, about three times as hard and from another seed. In rev-vdW-DF2 that found a state over 0.1 eV lower (3% of a mean formation energy) in 6 of them, by at most 0.8 eV. The larger ones among them had had about 50 to 65 starts on PET-MAD, where later ones have 112."], "first_starts_that_became_something_else_on_PET-MAD": {"Ti(CH3C(CH2)CH3)F2* + F*": 3, "TiH(CH3C(CH)CH3)F3*": 1}, "formation_energy_eV": {"reaction": "Ti(solid) + 4 CH4(g) + 3 HF(g) → Ti(CH3C(CH2)CH3)F3* + 5.5 H2(g)", "rev-vdW-DF2": -3.41, "r²SCAN+rVV10": -3.65, "optB88-vdW": -3.83, "RPBE": -1.55, "range": "2.28 eV, 73% of their mean size (0.42 eV without RPBE)", "signs": "agree"}, "in_rev-vdW-DF2": {"bonded": "Ti to 4 Al and 1 Ti; C to 1 Al; F to 1 Al (×3)", "bonds_to_the_slab_Å": {"Ti1–Al(s)": [2.72, 2.91, 2.92, 3.05], "Ti1–Ti(s)": [2.91], "C2–Al(s)": [2.2], "F14–Al(s)": [1.85], "F15–Al(s)": [1.83], "F16–Al(s)": [1.84]}, "own_bonds_Å": {"Ti1–C2": 2.38, "Ti1–C5": 2.13, "C2–C5": 1.47, "C5–C6": 1.52, "C5–C10": 1.52, "Ti1–F14": 2.03, "Ti1–F15": 2.03, "Ti1–F16": 2.06}, "bader_charge_e": -1.86, "bader_charges_e": {"Ti1": 1.48, "C2": -0.62, "C5": -0.21, "C6": 0.03, "C10": 0.01, "F14": -0.86, "F15": -0.87, "F16": -0.87}, "work_function_eV": {"clean": 4.29, "with_it": 4.26}, "d_band_centre_of_the_bonded_atoms_when_clean_eV": 1.13, "largest_move_of_a_slab_atom_Å": 0.19, "poses_and_their_eV_above_it_on_the_structures_mesh": [["Ti to 4 Al and 1 Ti; C to 1 Al; F to 1 Al (×3)", 0.0], ["Ti to 4 Al and 1 Ti; F to 1 Al (×3)", 0.15]], "structure_Å": "Ti1 0.00 0.00 1.63; C2 1.95 1.13 2.39; H3 2.36 2.15 2.30; H4 2.76 0.41 2.57; C5 0.81 1.04 3.30; C6 0.13 2.35 3.62; H7 0.01 2.99 2.73; H8 0.74 2.92 4.34; H9 -0.87 2.21 4.06; C10 0.88 0.08 4.47; H11 1.45 0.54 5.30; H12 -0.13 -0.15 4.87; H13 1.37 -0.87 4.22; F14 1.29 -1.55 1.90; F15 -1.69 1.10 1.88; F16 -1.41 -1.48 1.85; Ti(s) -0.08 -0.19 -1.28; Al(s) -2.08 -1.67 0.15; Al(s) 1.85 -1.68 0.14; Al(s) -2.19 1.21 0.12; Al(s) 1.98 1.19 0.18"}, "run_times": ["a search for a fragment's poses with the learned potential PET-MAD (100 atoms): 1,249 s on 16 vCPUs (Intel Xeon).", "relaxations with a learned potential, and not DFT (100 atoms): 38 s on one shared H100.", "rev-vdW-DF2 relaxation of a slab, 5 runs (84 to 100 atoms): 24 to 323 s each on 16 vCPUs (AMD EPYC).", "rev-vdW-DF2 single point on a slab, with a search for lower electronic states, 3 runs (84 to 100 atoms): 22 to 1,711 s each on 16 vCPUs (AMD EPYC, Intel Xeon).", "r²SCAN+rVV10 single point on a slab, with a search for lower electronic states, 2 runs (84 to 100 atoms): 122 to 185 s each on 16 vCPUs (AMD EPYC).", "optB88-vdW single point on a slab, with a search for lower electronic states, 2 runs (84 to 100 atoms): 37 to 199 s each on 16 vCPUs (AMD EPYC).", "RPBE single point on a slab, with a search for lower electronic states, 2 runs (84 to 100 atoms): 27 to 67 s each on 16 vCPUs (AMD EPYC).", "rev-vdW-DF2 force constants of an adsorbate by finite differences in the DFT code, 3 runs (100 atoms): 501 to 1,026 s each on 16 vCPUs (AMD EPYC, Intel Xeon)."]}